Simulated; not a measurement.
{"formula": "Pd8InGa2", "space_group": "C2/m", "property": "plasma frequency and Fermi velocity", "method": {"name": "r²SCAN", "program": "The DFT code and BoltzTraP2 26.3.1", "known_error": "In our tests on 28 metals, its plasma frequencies missed the measured ones by 13% in the median and were mostly too high, most of all in the magnets Fe and FeSn, at 1.7 and 2.6 times the measured."}, "notes": ["BoltzTraP2 interpolated the bands from 8294 irreducible k-points. The sums over the Fermi surface are at 300 K, without spin–orbit coupling. The plasma frequency is Drude's, unscreened. All electrons are taken to have one mean free path λ, which isn't calculated. Correlations that make electrons heavier are left out."], "values": {"plasma_frequency_eV": 5.08, "rms_fermi_velocity_1e5_m_per_s": 6.64, "resistivity_times_mean_free_path_1e-16_ohm_m2": 13.4, "lowest_plasma_frequency_eV": 4.75, "highest_plasma_frequency_eV": 5.53, "resistivity_times_mean_free_path_along_best_axis_1e-16_ohm_m2": 11.2, "resistivity_times_mean_free_path_along_worst_axis_1e-16_ohm_m2": 16.2}, "structure": {"cell": {"a": 13.875, "b": 4.06, "c": 6.33, "beta": 109.95}, "sites": [["Pd", "4i", 0.1026, 0, 0.474], ["Pd", "4i", 0.1786, 0, 0.9319], ["Pd", "4i", 0.3391, 0, 0.7639], ["Pd", "4i", 0.4611, 0, 0.2679], ["In", "2a", 0, 0, 0], ["Ga", "4i", 0.288, 0, 0.3349]], "relaxed_in": "r²SCAN", "starting_structure": "a calculated one from the Alexandria database"}, "ground_state": {"method": "r²SCAN", "program": "dft", "energy_above_hull_meV_per_atom": 35, "magnetic_order": "none"}, "notes_on_the_results": {"notes": ["The plasma frequency is 5.53 eV at 11° from [10−1], 4.93 along b and 4.75 at 31° from the normal to the ab plane, with a root mean square of 5.08. On their own k-mesh, these sums have 0.34 states per eV and atom at the Fermi level.", "The resistivity times λ is 11.2 × 10⁻¹⁶ Ω m² at 24° from [10−1], 13.6 along b and 16.2 at 18° from [101], with a harmonic mean of 13.4."]}, "run_times": {"this_property": ["r²SCAN single point with band energies, 19 runs (11 atoms, 300 k-points): from 12 s (bands at 121 k-points) to 41 s (bands at 320 k-points) on 16 vCPUs (AMD EPYC), summing to 9.2 min.", "BoltzTraP2, band interpolation and Boltzmann transport, 4 runs (11 atoms, 6 bands): from 8 s (348 irreducible k-points) to 50 s (2,646 irreducible k-points) on 4 vCPUs (AMD EPYC), summing to 81 s.", "BoltzTraP2, band interpolation and Boltzmann transport (11 atoms, 6 bands, 8,294 irreducible k-points): 3.1 min on 32 vCPUs (AMD EPYC).", "Together these used 4.2 vCPU-hours."]}}